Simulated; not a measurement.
{"formula": "Ba2ReO3N", "space_group": "Cmcm", "property": "band gap", "method": {"name": "HSE06, without phonons or spin–orbit coupling", "program": "dft", "known_error": "In our tests HSE06 left no gap in two magnets that are measured to have one of about 1 eV or more."}, "notes": ["The calculation keeps the crystal's symmetry, so it could miss a gap that needs orbitals or charges to order, or atoms to pair.", "Spin–orbit coupling, which is left out, can open a gap in a partly filled 4d or 5d shell.", "An atomic sphere holds only a third to three quarters of a 4d or 5d ion's spin.", "The remaining notes are on the crystal's structure and ground state.", "Without a U, r²SCAN can turn an insulating oxide or halide with moments into a metal.", "r²SCAN can give a metal moments that are too large, or that the real one lacks, and can choose the wrong order."], "caution": "Some of these results are doubtful; see the notes after them.", "structure": {"cell": {"a": 13.629, "b": 5.638, "c": 5.602}, "sites": [["Ba", "8g", 0.1474, 0.2361, 0.25], ["Re", "4c", 0, 0.721, 0.25], ["O", "4a", 0, 0, 0], ["O", "8g", 0.1521, 0.7494, 0.25], ["N", "4b", 0, 0.5, 0]], "relaxed_in": "r²SCAN", "starting_structure": "a guess, made by putting other elements into another crystal's structure, and relaxing or resizing it with learned potentials"}, "values": {"band_gap_eV": 0.0, "sizes_of_the_largest_moments_within_atomic_spheres_μB": {"Re": 0.39, "N": 0.1}}, "ground_state": {"method": "r²SCAN", "program": "dft", "energy_above_hull_meV_per_atom": 0, "band_gap_eV": 0.0, "band_gap_with_spin_orbit_eV": 0.0, "magnetic_order": "ferromagnetic", "kind_of_order_is_decided_in_this_method": false}, "notes_on_the_results": {"notes": ["Neither spin has a gap at the Fermi level in HSE06.", "HSE06's state is the lower of two that were found with the d or f orbitals filled differently, by 4 meV per atom.", "The remaining notes are on the crystal's structure and ground state.", "The magnetic order is undecided, since the lowest states are too close to rank with confidence."]}, "run_times": {"this_property": ["HSE06 single point with band energies, 2 runs (14 atoms, 90 k-points, bands at 11 k-points, spin-polarised): 95 s to 4.0 min each on 16 vCPUs (Intel Xeon).", "PBEsol+U single point, 3 runs (14 atoms, 3×3×3 k-mesh, spin-polarised): 23 to 34 s each on 4 vCPUs (Intel Xeon), summing to 81 s.", "PBEsol+U search for the lowest filling of the orbitals (14 atoms, 3×3×3 k-mesh, spin-polarised, light settings): 6.2 min on 4 vCPUs (Intel Xeon).", "PBEsol+U single point (14 atoms, 3×3×3 k-mesh, spin-polarised): 15 s on 4 vCPUs (Intel Xeon).", "Together these used 2.0 vCPU-hours."]}}